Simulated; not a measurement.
{"formula": "AgIn5Se4S4", "space_group": "P-42m", "property": "Pockels effect", "method": {"name": "r²SCAN perturbation theory for χ⁽²⁾, the Raman tensors and the Born charges, and r²SCAN+rVV10 finite displacements for the vibrations at Γ, in a clamped cell at 0 K and at low optical frequency", "program": "The DFT code, with our own scripts for combining those by Veithen, Gonze and Ghosez's formula", "known_error": "In our tests on three crystals whose gaps in r²SCAN are under 1.5 eV, CdSe's r was 0.9 times the measured one, GaAs's 1.4 times, and CuCl's had the wrong sign."}, "notes": ["r is in Voigt's notation, with x, y and z along a, b and c. Symmetry gives the entries that aren't listed, and all change sign in the inverted crystal.", "Each largest value is over all polarisations of the light and directions of the field. The field's sense, which isn't given, is the one that makes r positive, and its parts' signs follow that.", "A field E changes the refractive index n by −n³rE/2.", "The remaining notes are on the crystal's structure and ground state.", "r²SCAN+rVV10 puts Cu's and Ag's filled d levels too high, so such a compound's gap is typically 0.6 to 1.1 eV too narrow, and can close."], "structure": {"cell": {"a": 5.71, "c": 11.484}, "sites": [["Ag", "1a", 0, 0, 0], ["In", "1b", 0.5, 0.5, 0.5], ["In", "4m", 0, 0.5, 0.2566], ["Se", "4n", 0.2755, 0.2755, 0.1227], ["S", "4n", 0.2338, 0.2338, 0.6081]], "relaxed_in": "r²SCAN+rVV10", "starting_structure": "a calculated one, made by putting other elements into a structure from the Materials Project or the Crystallography Open Database and relaxing it with the learned potential PET-OMat"}, "values": {"largest_r_pm_per_V": 5.02, "largest_n3r_pm_per_V": 84.6, "largest_n3r_over_the_permittivity_along_the_field_pm_per_V": 8.17, "of_the_largest_r": {"light_polarised": "at θ = 54° from z and φ = 45° from x", "field": "at θ = 56° from z and φ = 45° from x", "electrons_part_pm_per_V": 3.36, "ions_part_pm_per_V": 1.66, "clamped_permittivity_along_the_field": 10.5, "vibrations_that_give_most": [{"frequency_cm-1": 141, "part_pm_per_V": 0.64, "kinetic_energy": "50% on Se, 39% on Ag and 10% on In"}, {"frequency_cm-1": 33, "part_pm_per_V": 0.48, "kinetic_energy": "46% on Ag, 35% on Se and 16% on In"}, {"frequency_cm-1": 98, "part_pm_per_V": 0.36, "kinetic_energy": "70% on In and 27% on S"}]}, "of_the_largest_n3r_over_the_permittivity": {"light_polarised": "at θ = 60° from z and φ = 45° from x", "field": "at θ = 43° from z and φ = 45° from x", "refractive_index": 2.566, "r_pm_per_V": 4.93, "electrons_part_pm_per_V": 3.3, "ions_part_pm_per_V": 1.63, "clamped_permittivity_along_the_field": 10.2, "vibrations_that_give_most": [{"frequency_cm-1": 141, "part_pm_per_V": 0.48, "kinetic_energy": "50% on Se, 39% on Ag and 10% on In"}, {"frequency_cm-1": 49, "part_pm_per_V": 0.47, "kinetic_energy": "66% on Ag and 27% on Se"}]}, "r_pm_per_V": {"r41": -4.37, "r63": -4.29}, "electrons_parts_pm_per_V": {"r41": -2.92, "r63": -2.88}, "ions_parts_pm_per_V": {"r41": -1.45, "r63": -1.41}, "refractive_indices_for_light_polarised": {"across c": 2.571, "along c": 2.552}}, "ground_state": {"method": "r²SCAN+rVV10", "program": "dft", "energy_above_hull_meV_per_atom": 37, "magnetic_order": "none"}, "notes_on_the_results": {"notes": ["The electrons' response keeps r²SCAN's own gap, which is about 0.7 eV on its k-mesh, though a mesh can miss the band edges. The cell is clamped, as above its acoustic resonances, so the part that a piezoelectric strain adds is left out.", "The product n³r is largest for about the same light and field as r."]}, "run_times": {"this_property": ["r²SCAN DFPT Raman tensors and χ⁽²⁾ with their ground state (14 atoms, 32 k-points, 256-point k-mesh for the density and further k-points of its own for the field's response): 5.8 min on 16 vCPUs (AMD EPYC).", "r²SCAN+rVV10 finite-difference Γ-point phonons with their ground state (14 atoms, 64 k-points): 2.2 min on 16 vCPUs (Intel Xeon).", "r²SCAN DFPT permittivity and Born charges with their ground state (14 atoms, 64 k-points, 216-point k-mesh for the density and further k-points of its own for the field's response): 74 s on 16 vCPUs (AMD EPYC).", "Together these used 2.5 vCPU-hours."]}}